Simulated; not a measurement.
{"formula": "Rb2S3", "space_group": "Cmc2_1", "property": "dielectric response", "method": {"name": "r²SCAN perturbation theory for the field, and r²SCAN+rVV10 finite displacements for the vibrations, at 0 K", "program": "dft", "known_error": "In our tests against measurements, in r²SCAN, electronic permittivities of main-group and closed-shell compounds were typically 4% too high (65 crystals), and static ones under 20 were 4% off (85, mostly measured at room temperature)."}, "notes": ["The indices and the reflectance, at normal incidence, hold well below the gap and above the vibrations, and the polarisability is by Clausius and Mossotti's relation. A single permittivity is a mean over directions, and the single index and the reflectance follow from the mean electronic permittivity. The principal indices are listed lowest first, and the birefringence is their spread.", "Tensors have x along a and y in the plane of a and b, and a Born tensor is that of the atom at its site's listed position, with a row for each direction of the field. An element's sites are numbered in the structure's order.", "The listed frequencies are harmonic, at Γ and transverse, with each degenerate set given once. Stability away from Γ wasn't calculated.", "The static permittivity is for a cell that keeps its shape, so it leaves out any part from a piezoelectric strain.", "The remaining notes are on the crystal's structure and ground state.", "The gap in r²SCAN+rVV10 is typically 20 to 30% too narrow, by our tests."], "caution": "The crystal's structure or ground state is in some doubt; see the notes after the results.", "values": {"static_permittivity": 6.33, "electronic_permittivity": 3.66, "ionic_permittivity": 2.67, "refractive_index": 1.91, "principal_refractive_indices": [1.771, 1.873, 2.081], "birefringence": 0.309, "reflectance_below_the_gap": 0.098, "electronic_polarisability_Å3_per_formula_unit": 16.5, "static_permittivity_tensor": [[7.83, 0, 0], [0, 5.23, 0], [0, 0, 5.94]], "electronic_permittivity_tensor": [[4.33, 0, 0], [0, 3.14, 0], [0, 0, 3.51]], "born_charges_e": [{"site": "Rb1", "mean": 1.23, "tensor": [[1.28, 0, 0], [0, 1.31, 0], [0, 0, 1.09]]}, {"site": "Rb2", "mean": 1.13, "tensor": [[0.95, 0, 0], [0, 1.28, 0.05], [0, 0.06, 1.17]]}, {"site": "S1", "mean": 0.2, "tensor": [[1.35, 0, 0], [0, -0.6, 0.34], [0, 0.37, -0.16]]}, {"site": "S2", "mean": -1.28, "tensor": [[-1.79, -0.31, -0.5], [-0.11, -1.0, -0.07], [-0.12, -0.11, -1.05]]}], "infrared_active_frequencies_cm-1": [45, 53, 74, 75, 79, 80, 83, 87, 107, 118, 125, 146, 148, 155, 166, 181, 241, 242, 447, 460, 463], "permittivity_that_each_adds": [0.0, 0.06, 0.01, 0.01, 0.06, 0.81, 0.15, 0.04, 0.71, 0.0, 0.07, 0.01, 0.48, 0.11, 0.01, 0.0, 0.01, 0.0, 0.13, 0.0, 0.01], "other_optical_frequencies_cm-1": [48, 61, 88, 117, 150, 448], "highest_polar_longitudinal_frequency_cm-1": 466}, "structure": {"cell": {"a": 7.449, "b": 10.387, "c": 7.616}, "sites": [["Rb", "4a", 0, 0.0733, 0], ["Rb", "4a", 0, 0.3957, 0.2258], ["S", "4a", 0, 0.2949, 0.6869], ["S", "8b", 0.2248, 0.3383, 0.8406]], "relaxed_in": "r²SCAN+rVV10", "starting_structure": "a measured one from the Crystallography Open Database"}, "ground_state": {"method": "r²SCAN+rVV10", "program": "dft", "energy_above_hull_meV_per_atom": 0, "magnetic_order": "none"}, "notes_on_the_results": {"notes": ["Of the 2.67 that the ions add to the mean permittivity, 0.81 comes from the vibration at 80 cm⁻¹ (kinetic energy 64% S and 36% Rb), 0.71 from that at 107 cm⁻¹ (62% S and 38% Rb) and 0.48 from that at 148 cm⁻¹ (59% S and 41% Rb). The polar vibrations' mean frequency, weighted by what each adds and taken over inverse squares, is 101 cm⁻¹. That leaves out those under 79 cm⁻¹, which together add only 0.07.", "The lowest optical vibration's kinetic energy is 70% Rb and 30% S, and the highest one's 100% S.", "The remaining notes are on the crystal's structure and ground state.", "Learned potentials relaxed some other structures of this formula and put them higher, and DFT didn't calculate them, so one may still be lower."]}, "run_times": {"this_property": ["r²SCAN+rVV10 finite-difference Γ-point phonons with their ground state (10 atoms, 60 k-points): 2.4 min on 4 vCPUs (Intel Xeon 6975P-C).", "r²SCAN DFPT permittivity and Born charges with their ground state (10 atoms, 60 k-points, further k-points of its own for the field's response): 21 s on 16 vCPUs (AMD EPYC).", "Together these used 15 vCPU-minutes."]}}